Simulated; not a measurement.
{"formula": "CuIn2PSe2", "space_group": "I-4m2", "property": "phonon spectrum", "method": {"name": "harmonic phonons by finite displacements in r²SCAN+rVV10", "program": "The DFT code for the forces and phonopy 4.13 for the dynamical matrices, with our own scripts for the force constants, their interpolation and the sums", "known_error": "In our tests of r²SCAN on insulators without moments, the highest optical frequency at Γ, without any longitudinal shift, was typically 1.3% from the measured one (91 crystals) and the entropy at 298 K 1.2% (62), with nine in ten within about 6 and 4%, but one soft polar mode was 30% too low. Those tests had phonopy's usual interpolation, and not this one, which hasn't been tested against measurement. It's least sure for the softest sound waves, which it can make too stiff or too soft, and so for the displacements, above all in layers, chains or molecules."}, "notes": ["The force constants are from frozen waves at 4 distinct wavevectors, on a superlattice that is at least 8 Å across. One further wave was calculated apart, and the interpolation doesn't use it.", "The band gap in r²SCAN+rVV10 is too small for Born charges, so the LO–TO splitting is left out near Γ, and the top of each band of modes may be too low. So may the highest frequency, and any gap between the bands may be too wide or not be real.", "On a superlattice under 10 Å across the displacements may be off by 5% or more, since it has few of the long waves on which they rest.", "The sums over the modes are given whether or not the crystal survives to each temperature, and leave out anharmonicity and thermal expansion.", "An instability between the calculated wavevectors could be missed, as could a weak one to a uniform strain.", "The Debye temperature is that of a Debye spectrum with the same mean frequency, and can lie far from the usual one, which rests on the sound waves.", "Wavevectors q are in the reciprocal axes of the conventional cell.", "The remaining notes are on the crystal's structure and ground state.", "r²SCAN+rVV10 puts Cu's and Ag's filled d levels too high, so such a compound's gap is typically 0.6 to 1.1 eV too narrow, and can close."], "caution": "Some of these results are doubtful; see the notes after them.", "structure": {"cell": {"a": 4.131, "c": 17.335}, "sites": [["Cu", "2a", 0, 0, 0], ["In", "4e", 0, 0, 0.3352], ["P", "2c", 0, 0.5, 0.25], ["Se", "4f", 0, 0.5, 0.5722]], "relaxed_in": "r²SCAN+rVV10", "starting_structure": "a calculated one, made by putting other elements into a structure from the Materials Project or the Crystallography Open Database and relaxing it with the learned potential PET-OMat"}, "values": {"has_imaginary_modes": false, "highest_frequency_cm-1": 333, "optical_frequencies_at_gamma_cm-1": [49, 49, 60, 60, 127, 128, 181, 181, 188, 200, 200, 222, 314, 314, 319], "frequencies_at_zone_boundary_cm-1": {"q = (0, 0, 1)": [38, 38, 42, 42, 56, 56, 71, 77, 144, 182, 182, 200, 200, 207, 215, 314, 314, 333], "q = (1/2, 0, 1/2)": [43, 47, 47, 52, 69, 70, 123, 140, 145, 183, 184, 198, 198, 202, 217, 311, 318, 333], "q = (1/2, 1/2, 0)": [52, 64, 65, 69, 77, 84, 145, 152, 169, 176, 186, 196, 204, 206, 208, 321, 326, 327]}, "dispersion_cm-1": {"(ζ, 0, 0)": {"ζ = 0": [0, 0, 0, 49, 49, 60, 60, 127, 128, 181, 181, 188, 200, 200, 222, 314, 314, 319], "ζ = 1/4*": [32, 44, 48, 57, 65, 78, 81, 132, 134, 182, 183, 192, 199, 208, 213, 312, 319, 323], "ζ = 1/2*": [44, 46, 52, 52, 59, 76, 123, 141, 145, 183, 184, 198, 198, 202, 217, 311, 318, 333], "ζ = 3/4*": [38, 39, 39, 43, 58, 83, 106, 114, 143, 183, 184, 196, 199, 204, 215, 312, 323, 324], "ζ = 1": [38, 38, 42, 42, 56, 56, 71, 77, 144, 182, 182, 200, 200, 207, 215, 314, 314, 333]}, "(ζ, ζ, 0)": {"ζ = 0": [0, 0, 0, 49, 49, 60, 60, 127, 128, 181, 181, 188, 200, 200, 222, 314, 314, 319], "ζ = 1/8": [33, 34, 55, 59, 59, 64, 71, 126, 127, 180, 188, 191, 201, 209, 220, 309, 327, 329], "ζ = 1/4*": [47, 52, 55, 55, 84, 93, 107, 133, 140, 182, 184, 195, 200, 205, 211, 318, 321, 322], "ζ = 3/8*": [51, 56, 58, 63, 85, 94, 140, 141, 160, 179, 186, 197, 201, 201, 213, 319, 325, 325], "ζ = 1/2": [52, 64, 65, 69, 77, 84, 145, 152, 169, 176, 186, 196, 204, 206, 208, 321, 326, 327]}, "(0, 0, ζ)": {"ζ = 0": [0, 0, 0, 49, 49, 60, 60, 127, 128, 181, 181, 188, 200, 200, 222, 314, 314, 319], "ζ = 1/4*": [12, 12, 19, 49, 49, 59, 59, 117, 135, 182, 182, 190, 200, 200, 222, 314, 314, 321], "ζ = 1/2*": [23, 23, 38, 48, 48, 58, 58, 105, 140, 182, 182, 197, 200, 200, 220, 314, 314, 326], "ζ = 3/4*": [32, 32, 46, 46, 56, 57, 57, 90, 142, 182, 182, 200, 200, 203, 217, 314, 314, 331], "ζ = 1": [38, 38, 42, 42, 56, 56, 71, 77, 144, 182, 182, 200, 200, 207, 215, 314, 314, 333]}}, "density_of_states": {"bin_width_cm-1": 20, "percent_of_modes": [0, 3, 16, 11, 5, 2, 7, 6, 1, 20, 13, 0, 0, 0, 0, 8, 9]}, "mean_frequency_cm-1": 160, "mean_frequency_by_element_cm-1": {"Cu": 115, "In": 122, "P": 291, "Se": 156}, "debye_temperature_of_the_mean_frequency_K": 308, "widest_gap_cm-1": 89, "branch_groups": [{"branches": 9, "range_cm-1": [0, 169], "kinetic_energy_percent": {"In": 49, "Cu": 25, "Se": 22}}, {"branches": 6, "range_cm-1": [176, 222], "kinetic_energy_percent": {"Se": 67, "In": 21, "Cu": 12}}, {"branches": 3, "range_cm-1": [311, 333], "kinetic_energy_percent": {"P": 88, "In": 12}}], "zero_point_energy_meV_per_atom": 29.8, "vibrational_free_energy_meV_per_atom": {"50 K": 29, "100 K": 23, "200 K": 1, "298 K": -33, "600 K": -178, "1000 K": -430}, "vibrational_entropy_J_per_K_mol_atoms": {"50 K": 5.9, "100 K": 14.6, "200 K": 28.0, "298 K": 37.1, "600 K": 53.9, "1000 K": 66.5}, "isochoric_heat_capacity_J_per_K_mol_atoms": {"50 K": 9.0, "100 K": 16.3, "200 K": 21.8, "298 K": 23.4, "600 K": 24.5, "1000 K": 24.8}, "isochoric_specific_heat_at_298_K_J_per_g_K": 0.291, "mean_on_site_force_constant_N_per_m": {"Cu": 60, "In": 141, "P": 167, "Se": 131}, "rms_displacement_along_one_axis_at_298_K_Å": {"Cu": 0.142, "In": 0.113, "P": 0.108, "Se": 0.108}, "rms_displacement_along_one_axis_at_0_K_Å": {"Cu": 0.055, "In": 0.042, "P": 0.051, "Se": 0.044}, "rms_displacement_by_axis_at_298_K_Å": {"Cu": {"c": 0.153, "perpendicular to c": 0.136}, "In": {"c": 0.115, "perpendicular to c": 0.112}, "P": {"c": 0.109, "perpendicular to c": 0.107}, "Se": {"c": 0.109, "perpendicular to c": 0.108}}}, "ground_state": {"method": "r²SCAN+rVV10", "program": "dft", "energy_above_hull_meV_per_atom": 12, "magnetic_order": "none"}, "notes_on_the_results": {"notes": ["For the interpolation, each force constant is shared among its pair's periodic images, with weights that fall as the seventh power of their distance, and the shares are then adjusted to meet Born and Huang's conditions of rotational invariance and zero stress. That leaves the modes at the superlattice's own wavevectors as they were calculated.", "Calculated apart, the lowest mode is 33 cm⁻¹ at q = (1/8, 1/8, 0), where the interpolation gives 30.", "With so small a gap the electrons are smeared by 0.15 eV, as a metal's are, which can put some of them across it.", "The zone's boundary is listed only where a wave doubles the cell. The softest mode there has 43% of its kinetic energy on In, 34% on Se and 19% on Cu, and moves the atoms mostly perpendicular to c. Cu moves furthest.", "The dispersion's lines are in the reciprocal axes of the conventional cell, and run from Γ up to the wave that doubles the primitive cell. A point with * is interpolated, which is least sure for the lowest branches, and can make a real mode imaginary, or an imaginary one real. On a superlattice under 10 Å across, a low mode with * can be off by half or more, as one was in our test of HfVGe. Without the LO–TO splitting, its longitudinal modes may be too low at ζ = 0, and any interpolated point is less sure."]}, "run_times": {"this_property": ["r²SCAN+rVV10 single point, 2 runs (6 atoms): 31 s (576 k-points) and 47 s (768 k-points) on 4 vCPUs (AMD EPYC).", "r²SCAN+rVV10 single point, 34 runs: from 20 s (6 atoms, 576 k-points) to 4.8 min (48 atoms, 96 k-points) on 16 vCPUs (AMD EPYC), summing to 42 min.", "phonopy, phonon spectrum and thermal properties from given force constants (6 atoms): 1 s on 4 vCPUs (AMD EPYC).", "phonopy, phonon spectrum and thermal properties from given force constants (6 atoms): 1 s on 1 vCPU (Intel Xeon).", "phonopy, phonon density of states from given force constants (6 atoms): 1 s on 1 vCPU (Intel Xeon).", "phonopy, phonon dispersion from given force constants (6 atoms): 1 s on 1 vCPU (Intel Xeon).", "Together these used 11 vCPU-hours."]}}